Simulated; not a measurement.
{"formula": "Bi2SiO5", "space_group": "Cmc2_1", "property": "point defect", "of": {"defect": "N on O's site", "site": ["O", "4a", 0, 0.4777, 0.7036]}, "method": {"name": "HSE06 supercell at one k-point, with the atoms held where r²SCAN left them after a search in PBEsol, and corrected for its size", "program": "VASP 6.6.1, with our DFT code for the band gap and the permittivities, and pydefect 0.10.1 for the correction", "known_error": "Only two deep acceptors' levels were checked, which were 0.06 and 0.13 eV deeper than measured; it binds localised holes less deeply than our study in r²SCAN, by up to 2 eV in the widest gaps."}, "notes": ["Only the nearest neighbours are listed, so longer bonds may be left out.", "The remaining notes are on the crystal's structure and ground state.", "With spin–orbit coupling a gap in r²SCAN is usually too narrow, so it needn't be nearer the real one than the gap without."], "caution": "Some of these results are doubtful; see the notes after them.", "structure": {"cell": {"a": 15.236, "b": 5.49, "c": 5.34}, "sites": [["Bi", "8b", 0.1654, 0.2186, 0], ["Si", "4a", 0, 0.3223, 0.4382], ["O", "4a", 0, 0.4777, 0.7036], ["O", "8b", 0.0909, 0.1741, 0.4179], ["O", "8b", 0.2512, 0.4864, 0.2248]], "relaxed_in": "r²SCAN", "starting_structure": "a calculated one from the Materials Project"}, "values": {"host_band_gap_eV": 4.02, "stable_charges": null, "transition_levels": [{"charges": "+3/+2", "above_valence_band_eV": 0.11, "below_conduction_band_eV": 3.91}, {"charges": "+2/0", "above_valence_band_eV": null, "below_conduction_band_eV": null}, {"charges": "0/-1", "above_valence_band_eV": 1.32, "below_conduction_band_eV": 2.7}]}, "ground_state": {"method": "r²SCAN", "program": "our DFT code", "energy_above_hull_meV_per_atom": 11, "magnetic_order": "none"}, "notes_on_the_results": {"notes": ["Charges from +3 to −1 were calculated, in a supercell of 64 atoms whose images lie 9.7 Å apart. There, at one mean-value k-point, away from Γ, VASP relaxed 16 defect structures with PBEsol, and then, with r²SCAN, the best at each charge that the defect held. A relaxation stops, often at its first step in the second functional, once it is predicted to gain under 4 meV more in the first or 8 meV in the second, and that gain is counted. One that runs out of steps may have up to 50 meV left. The size correction (after Kumagai and Oba) uses a static permittivity of 16 to 46 by axis. Of three sites it is on the one that is lowest at a charge of −1, by 0.00 and 0.34 eV in PBEsol. Its other charges were started only there, and on another site its levels may differ.", "VASP then ran HSE06 on six of the defect's structures and on the perfect cell, with the atoms held. Those are the states that were stable in r²SCAN or might become so, and the hybrid hasn't tested any other charge. The valence-band top is the perfect cell's highest level, moved by r²SCAN's step from its k-point to the true top, and the gap of 4.0 eV is HSE06's by our DFT code. These values leave out spin–orbit coupling, which narrows the ground state's gap by 0.35 eV.", "At a charge of +1 it was run only without spin, between two states that have spin. So a lower state there may have been missed, and the level that skips it isn't settled.", "As the Fermi level rises through the gap, the defect's charge seems to go from +3 to +2, then 0, then −1. (+3/+2) lies 0.11 eV above the valence-band top and 3.91 eV below the conduction-band bottom. (+2/0) isn't settled, and came out 0.12 eV above the valence-band top and 3.91 eV below the conduction-band bottom. It takes more than one electron at once (negative U), and there the charge +1 lies 0.26 eV higher. (0/−1) lies 1.32 eV above the valence-band top and 2.70 eV below the conduction-band bottom.", "Counting from the valence-band top, the study from r²SCAN's energies, in the same gap, has (+3/+1) at 0.07 eV; (+1/0) unsettled at 0.27 eV; (0/−1) at 1.46 eV. That study's energy at a charge of 0 isn't plain r²SCAN's, whose self-interaction tends to spread a carrier. The trapped hole's energy is taken from its orbital, as calculated in the same structure without that carrier.", "At a charge of −1, it has 2 Si at 1.66 Å, where O had 2 Si at 1.66 Å. At a charge of 0, with one unpaired electron and 66% of the atoms' spin on one N, it has 2 Si at 1.71 Å, where O had 2 Si at 1.66 Å. At a charge of +2, with one unpaired electron and 51% of the atoms' spin on one N, it has 1 O at 1.50 Å and 1 Si at 1.75 Å, where O had 2 Si at 1.66 Å, and lies 0.4 Å off the site, and one O atom has moved 1.0 Å towards the defect's site. At a charge of +3, it has 1 O at 1.53 Å and 1 Si at 1.79 Å, where O had 2 Si at 1.66 Å, and lies 0.8 Å off the site, and one O atom has moved 0.9 Å towards the defect's site.", "At a charge of +2, HSE06 leaves a force of 1.3 eV/Å, net of any in the perfect cell, on an atom, so that state might gain up to some tenths of an eV by relaxing. With self-interaction taken out, the study in r²SCAN traps a hole 1.46 eV from the valence-band top, at a charge of 0. Methods can differ by half an eV or more on such a carrier, even on one structure.", "That near the valence-band top, and at so high a charge, (+3/+2) and (+2/0) may not lie in the gap at all, given the error of the correction for the cell's size.", "In the study in r²SCAN, the last hole at a charge of +3 is bound hardly more deeply, if at all, than one that traps itself in the perfect crystal, which gains 0.32 eV with its self-interaction avoided. So it may belong or pass to the host, and that charge may not be stable. In such a compound of Bi, HSE06's gap may be too wide as well as too narrow, and the levels' depths err with it.", "The remaining notes are on the crystal's structure and ground state.", "Without spin–orbit coupling, a wide gap in r²SCAN of an oxide of Bi is typically within about 10% of the measured edge of absorption."]}, "run_times": {"this_property": ["Our DFT code, HSE06 single point (16 atoms, 24 k-points): 20 s on 16 vCPUs (AMD EPYC).", "Our DFT code, r²SCAN single point with band energies (16 atoms, 100 k-points, bands at 4 k-points): 19 s on 4 vCPUs (AMD EPYC).", "Our DFT code, r²SCAN DFPT Γ-point phonons, permittivity and Born charges with their ground state (16 atoms, 36 k-points, 36-point k-mesh for the density and further k-points of its own for the field's response): 72 s on 4 vCPUs (AMD EPYC 9R05).", "Our DFT code, r²SCAN DFPT Γ-point phonons with their ground state (16 atoms, 200 k-points): 54 s on 16 vCPUs (AMD EPYC).", "pydefect, finite-size charge corrections, 28 runs: 2 to 7 s each on 4 vCPUs, summing to 84 s.", "Its runs, timed or not, include those on the perfect crystal, and the semilocal search for the defect's structures."]}}